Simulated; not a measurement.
{"formula": "Bi2FeGaO6", "space_group": "P2_1/c", "property": "relaxed structure and formation energy", "method": {"name": "r²SCAN+U (U = 2.5 eV on Fe)", "program": "dft", "known_error": "On oxides and halides with a U in our tests, it missed measured formation enthalpies by 0.03 eV per atom and volumes by 1% on average. Its competing phases and elements may have used any of our builds. Put on one zero, their energies agreed within 0.13 meV per atom in nine of ten, but about one magnetic run in fifty ended in another state."}, "notes": ["A learned potential took the relaxation's first steps, and DFT finished it. No distortion of lower symmetry was looked for, except any that an order of spins or orbitals brings, so the crystal may be unstable against one.", "The values with spin–orbit coupling rest on a further run, with no atom moved and the spins started along c. All the others leave it out. In our tests on four compounds of Pb, formation energies lay 0.12 eV per atom below measured enthalpies on average without the coupling, and 0.03 below with it.", "The hull is built from a list of measured and predicted phases of these elements, in the same method. Most of those were relaxed by a learned potential and then loosely by DFT, which in a few left the potential's cell as it was.", "The energies of the metals with a U, and of O₂, F₂ and Cl₂, each have a shift that is fitted to measured formation enthalpies.", "A label such as O1 counts that element's sites, in the structure's order.", "Its gap is called direct or indirect in the zone of the magnetic cell, which is twice as large as the crystal's primitive cell and folds its bands.", "In our tests on oxides, the gap in r²SCAN with a U missed measured ones by 0.5 eV on average, and was about as often too wide as too narrow.", "With spin–orbit coupling a gap in r²SCAN+U is usually too narrow, so it needn't be nearer the real one than the gap without.", "r²SCAN+U can choose the wrong magnetic order, or give one to a crystal that really has none."], "caution": "Some of these results are doubtful; see the notes after them.", "values": {"formation_energy_eV_per_atom": -1.607, "energy_above_hull_meV_per_atom": 57, "band_gap_eV": 2.15, "gap_is_direct": false, "least_direct_gap_eV": 2.21, "density_g_per_cm3": 8.94, "volume_Å3_per_atom": 11.88, "magnetic_order": "antiferromagnetic", "kind_of_order_is_decided_in_this_method": true, "net_moment_μB_per_formula_unit": 0.0, "formation_energy_with_spin_orbit_eV_per_atom": -1.507, "band_gap_with_spin_orbit_eV": 2.04, "dimensions_of_bonding": 3, "is_polar": false, "nearest_neighbours_Å": {"Ga–O": 1.99, "Fe–O": 2.03, "Bi–O": 2.29}, "neighbours": {"Bi": "8 O at 2.29 to 2.69 Å [2 more O at 3.20 to 3.28 Å]", "Fe": "6 O (2 at 2.03 and 4 at 2.04 Å) [FeO₆ octahedron]", "Ga": "6 O (2 at 1.99, 2 at 2.00 and 2 at 2.01 Å) [GaO₆ octahedron]", "O1": "1 Ga at 2.01 Å, 1 Fe at 2.04 Å (Ga–O–Fe 150°) and 3 Bi (1 at 2.36 and 2 at 2.68 Å)", "O2": "1 Ga at 2.00 Å, 1 Fe at 2.04 Å (Ga–O–Fe 150°) and 3 Bi (1 at 2.36, 1 at 2.67 and 1 at 2.69 Å)", "O3": "1 Ga at 1.99 Å, 1 Fe at 2.03 Å (Ga–O–Fe 150°) and 2 Bi at 2.29 and 2.46 Å"}, "shortest_distances_of_other_pairs_Å": {"Bi–Fe": 3.2, "Bi–Ga": 3.2, "Bi–Bi": 3.85, "Fe–Ga": 3.89}, "lowest_mixture_of_other_formulas": [{"formula": "Bi2O3", "space_group": "P2_1/c", "share_of_atoms": 0.375, "formation_energy_eV_per_atom": -1.373, "structure_is_from": "the Materials Project"}, {"formula": "Bi2Ga4O9", "space_group": "Pbam", "share_of_atoms": 0.375, "formation_energy_eV_per_atom": -1.929, "structure_is_from": "the Materials Project"}, {"formula": "Fe2O3", "space_group": "R-3c", "share_of_atoms": 0.25, "formation_energy_eV_per_atom": -1.703, "structure_is_from": "the Materials Project"}], "energy_above_that_mixture_meV_per_atom": 57}, "structure": {"cell": {"a": 5.424, "b": 5.626, "c": 9.482, "beta": 124.83}, "sites": [["Bi", "4e", 0.2418, 0.0481, 0.7495], ["Fe", "2a", 0, 0, 0], ["Ga", "2d", 0.5, 0, 0.5], ["O", "4e", 0.1551, 0.1979, 0.4562], ["O", "4e", 0.2612, 0.7032, 0.4554], ["O", "4e", 0.3451, 0.0259, 0.2526]], "relaxed_in": "r²SCAN+U (U = 2.5 eV on Fe)", "before_relaxation": {"source": "a calculated one from the Alexandria database", "space_group": "P2_1/c", "cell": {"a": 5.474, "b": 5.703, "c": 9.558, "beta": 124.9}, "sites": [["Bi", "4e", 0.2401, 0.0531, 0.7498], ["Fe", "2a", 0, 0, 0], ["Ga", "2d", 0.5, 0, 0.5], ["O", "4e", 0.1525, 0.1984, 0.4543], ["O", "4e", 0.2591, 0.7018, 0.4539], ["O", "4e", 0.3466, 0.028, 0.252]]}}, "notes_on_the_results": {"notes": ["Through its 8 O, Bi shares faces with 1 Fe and 1 Ga, edges with 4 Bi, 2 Fe and 2 Ga, and corners with 6 Bi, 1 Fe and 1 Ga. Through its 6 O, Fe shares faces with 2 Bi, edges with 4 Bi, and corners with 2 Bi and 6 Ga. Through its 6 O, Ga shares faces with 2 Bi, edges with 4 Bi, and corners with 2 Bi and 6 Fe.", "The formation energy is relative to rhombohedral Bi, Fe's fitted energy, α-Ga and O₂'s fitted energy.", "Another structure of this formula, one from the Materials Project in space group P1, lies 35 meV per atom below the crystal. That structure has a formation energy of −1.643 eV per atom and 13.4 Å³ per atom, and is listed with 10 atoms in its primitive cell. On its own mesh of k-points, that structure's gap is 2.5 eV in r²SCAN+U (a full calculation may find another magnetic order, and a gap that differs by about 1 eV).", "Occupations of the d shells' natural orbitals, out of 1 for each spin, with U = 2.5 eV on Fe: Fe, majority 1.00 × 3, 0.99 × 2 and minority 0.26, 0.25, 0.10 × 2, 0.09.", "Its band edges weren't searched for again with spin–orbit coupling, so its gap with that may be too wide."]}, "run_times": {"relaxation_and_ground_state": ["The learned potential PET-OMat, first guess at the structure, which DFT may not use (20 atoms): 12 s on 4 vCPUs (AMD EPYC).", "r²SCAN+U single point, 7 runs (20 atoms): from 7 s (36 k-points, light settings) to 18 s (36 k-points, spin-polarised) on 4 vCPUs (AMD EPYC), summing to 94 s.", "r²SCAN+U single point, 10 runs (spin-polarised): from 8 s (20 atoms, 36 k-points, light settings) to 45 s (40 atoms, 96 k-points) on 16 vCPUs (AMD EPYC), summing to 2.8 min.", "r²SCAN+U relaxation (20 atoms, 36 k-points, spin-polarised, 6 steps): 15 s on 16 vCPUs (AMD EPYC).", "r²SCAN+U single point with band energies, 4 runs (40 atoms, spin-polarised): from 20 s (16 k-points, bands at 15 k-points) to 2.0 min (96 k-points, bands at 93 k-points) on 16 vCPUs (AMD EPYC), summing to 4.3 min.", "r²SCAN+U+SOC single point with band energies (40 atoms, 16 k-points, bands at 15 k-points): 80 s on 16 vCPUs (AMD EPYC).", "Together these used 2.4 vCPU-hours."]}}